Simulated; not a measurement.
{"formula": "Ac2OTe2", "space_group": "Ibam", "property": "electric field gradients and quadrupole couplings", "method": {"name": "r²SCAN+rVV10", "program": "dft", "known_error": "In our tests on 74 crystals, 83 quadrupole couplings of various elements lay typically 10% from the measured ones, and within 25% four times in five, though small ones can be far off."}, "notes": ["The gradients are for atoms at rest. Vzz is the tensor's principal value of largest size. A coupling is the size of eQVzz/h, for the isotope's tabulated quadrupole moment Q (Stone, IAEA, INDC(NDS)-0833, 2021).", "Spin–orbit coupling is left out, which can move the gradients at and beside Te. In our tests it moved some heavy elements' by next to nothing, and Bi's in Bi₂Se₃ by over half.", "We haven't compared a gradient at Ac with measurement, so the known error doesn't cover it.", "The remaining notes are on the crystal's structure and ground state.", "Without spin–orbit coupling, a narrow gap in r²SCAN+rVV10 of a compound of Sb, Te, Hg or Tl can be too wide as well as too narrow.", "With spin–orbit coupling a gap in r²SCAN+rVV10 is usually too narrow, so it needn't be nearer the real one than the gap without."], "values": {"sites": {"Ac": {"Vzz_1e21_V_per_m2": 35.4, "asymmetry": 0.48}, "O": {"Vzz_1e21_V_per_m2": 0.8, "asymmetry": 0.43, "Vzz_axis": "along c", "isotope": "17O", "quadrupole_coupling_size_MHz": 0.496, "highest_NQR_line_MHz": 0.144}, "Te": {"Vzz_1e21_V_per_m2": 7.89, "asymmetry": 0.07}}}, "structure": {"cell": {"a": 6.995, "b": 13.446, "c": 6.533}, "sites": [["Ac", "8j", 0.1889, 0.1006, 0], ["O", "4a", 0, 0, 0.25], ["Te", "8j", 0.1757, 0.3525, 0]], "relaxed_in": "r²SCAN+rVV10", "starting_structure": "a calculated one from the Alexandria database"}, "ground_state": {"method": "r²SCAN+rVV10", "program": "dft", "energy_above_hull_meV_per_atom": 21, "magnetic_order": "none"}, "notes_on_the_results": {"notes": ["By Löwdin's projections, O's p orbital along the axis of Vzz holds 1.60 electrons, and the two across it 1.62 each on average. These counts move charge from anions to cations, so they compare only between sites with like neighbours, and to about 0.03 electron. In our tests an imbalance of under 0.2 electron followed the gradient poorly."]}, "run_times": {"this_property": ["r²SCAN+rVV10 single point with electric field gradients (10 atoms, 128 k-points): 18 s on 4 vCPUs (AMD EPYC).", "r²SCAN+rVV10 single point (10 atoms, 128 k-points): 22 s on 4 vCPUs (AMD EPYC).", "Together these used 2.7 vCPU-minutes."]}}